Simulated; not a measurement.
{"step": "Ta(N(CH3)2)5* → Ta(N(CH3)2)4* + N(CH3)2*", "face": "Al₃Ta(110)", "about": "Part of a network of reactions for the thermal atomic layer deposition of Al3Ta on itself. The slab was cut from the crystal at rev-vdW-DF2's lattice (a = 3.846, c = 8.550 Å), and is 8.1 Å thick, with its lowest 57% of atoms held and Al outermost. In rev-vdW-DF2 it had the lowest surface energy of 23 endings of 9 low-index faces that aren't polar, each in its smallest cell, at chemical potentials midway between those of the film's equilibria with its two neighbouring solids. In rev-vdW-DF2's tests of this slab with Cl, CO and an adatom, a finer k-mesh than the energies' moved an energy of adsorption by up to 0.01 eV (0.7%), a wider cell (where the site was the same) by 0.01 eV (0.6%), and more held layers by 0.04 eV (2.3%), where the percentages are of those energies' mean size.", "method": "Plane-wave PAW DFT in our DFT code. rev-vdW-DF2 made the structures and vibrations, from starts that learned potentials proposed, and r²SCAN+rVV10, optB88-vdW and RPBE are single points on those structures. optB88-vdW is close kin to rev-vdW-DF2, so their agreement shows little, and RPBE has no dispersion, so it binds large fragments too weakly. A star marks what is adsorbed. Each fragment is alone in its cell on a clean face, where a film that grows is crowded and rough. Energies are electronic, with no zero-point energy unless they say so. The slab is Al88Ta24, with its lowest 64 atoms held, in a cell of 1.86 nm² by 30 Å, with a dipole correction. Its k-mesh is 2×2 shifted for structures and 3×3 shifted for energies, which are extrapolated from a Gaussian smearing of 0.2 eV. Each energy had a search for lower electronic states. rev-vdW-DF2's also tested for a magnet, and the other methods have spin only where it found one. Wavenumbers are with the slab held still, so by the reduced mass the stretch of a bond to one of its atoms is too low, by up to about half where that atom is much the lighter. Reactants and products are each at their lowest found, and apart, from runs that aren't among those timed here. For a metal complex that any cycle doses, a whole silane, H2, O2, O3 and N2O, that is only among the forms in which it lands from the gas. Free molecules and solids were relaxed in rev-vdW-DF2 too, in cells and meshes of their own, and each method has one cutoff for them and the slab. Atoms count as bonded within 1.22 times the sum of their covalent radii plus 0.1 Å, and hollows of different stacking aren't told apart.", "search": "The learned potential PET-MAD began 18 scans and 40 guesses with the bonds half made, and refined the lowest, which it also tried at 24 other places. Another learned potential climbed from 32 copies of the lowest tops. DFT tried 4 of the lowest paths, and a lower one may exist. Moves between sites and conformers are taken to be faster than the step. One calculator jumped between all these structures, which is the likely cause of any warning on its trajectory's energy.", "known_errors": ["Against 15 barriers of small molecules on Ru, Rh, Ir and NiAl, derived from measurements (three are those of functionals that match molecular beams, one of them RPBE), the mean absolute error was 0.41 eV (46% of the mean size) in rev-vdW-DF2, 0.50 (55%) in r²SCAN+rVV10, 0.35 (39%) in optB88-vdW and 0.16 (18%) in RPBE. On average rev-vdW-DF2 put the 7 from the gas 0.56 eV (77%) too low, the 5 splittings on the surface 0.29 eV (31%) too low and the 3 recombinations 0.28 eV (22%) too high. In rev-vdW-DF2, 29 differences between them of over 0.2 eV (0.87 on average) were 58% off, and 86% had the right sign. So rev-vdW-DF2 missed our pass mark (0.2 eV and 25%, with differences under 50% off and 85% right in sign). RPBE met it. Trends between faces are barely tested. No measured case had a halogen, a precursor or a large ligand, or was on Mo or a silicide.", "In all 26 whole reactions that were checked against tabulated enthalpies (of metal halides, carbonyls and RuO₄), all four methods put the way from the gaseous precursor to the film too far uphill, by a mean 1.6 to 1.9 eV a molecule (47% to 57% of the mean size). Their spread doesn't show this error, and how it's shared among the steps is unknown.", "A random 162 steps were searched again on PET-MAD alone, about three times as hard and from another seed. In rev-vdW-DF2 its top was over 0.1 eV lower (about 14% of a typical barrier) in 24, and that much higher in 11. Only 10 of the lower ones were converged saddles that lead to the products, and those were at most 0.5 eV lower.", "As a test of the program alone, VASP made r²SCAN+rVV10 single points on the same structures for 1099 steps of smaller fragments without spin. Its barriers differed from our DFT code's by a mean 0.004 eV (0.6% of their mean size), and by at most 0.03."], "outcome": "The top is a saddle that was converged on DFT's forces, with a negative curvature along its mode. DFT relaxations from its two sides gave the structures before and after it. Those could stop at 0.05 eV/Å, so either may be a shelf and no true minimum.", "top_above_the_reactants_eV": {"rev-vdW-DF2": 0.47, "r²SCAN+rVV10": 0.27, "optB88-vdW": 0.52, "RPBE": 1.63, "range": "1.36 eV, 188% of their mean size (0.25 eV without RPBE)"}, "top_above_the_free_molecule_eV": {"rev-vdW-DF2": -0.4, "r²SCAN+rVV10": -0.61, "optB88-vdW": -0.55, "RPBE": 2.07, "range": "2.68 eV, 295% of their mean size (0.21 eV without RPBE)", "signs": "differ, but only by RPBE's"}, "reaction_energy_eV": {"rev-vdW-DF2": -1.91, "r²SCAN+rVV10": -2.08, "optB88-vdW": -1.77, "RPBE": -0.67, "range": "1.41 eV, 88% of their mean size (0.31 eV without RPBE)", "signs": "agree"}, "rates": {"about": "By transition-state theory, at kT/h over the highest in free energy of the top and the two sides, with no tunnelling, diffusion or count of equivalent paths. Where two fragments meet, a constant is per site, and is to be multiplied by both coverages. The adsorbate's atoms vibrate harmonically on a rigid slab, with imaginary modes and those under 50 cm⁻¹ raised to that, which understates the entropy of what is loosely bound.", "°C": [200, 300, 400], "forward": {"rev-vdW-DF2_zero_point_change_to_the_top_eV": 0.12, "rev-vdW-DF2_prefactor_over_the_top_at_300_°C_per_s": "2.8e+09", "log10_rate_constant_per_s": {"rev-vdW-DF2": [3.3, 4.2, 4.9], "r²SCAN+rVV10": [5.4, 6.0, 6.4], "optB88-vdW": [2.7, 3.8, 4.6], "RPBE": [-9.1, -6.0, -3.8], "range": [14.5, 12.0, 10.2], "range_without_RPBE": [2.7, 2.2, 1.8]}}, "backward": {"rev-vdW-DF2_zero_point_change_to_the_top_eV": 0.02, "rev-vdW-DF2_prefactor_over_the_top_at_300_°C_per_s": "6.1e+12", "log10_rate_constant_per_s": {"rev-vdW-DF2": [-12.8, -8.3, -5.2], "r²SCAN+rVV10": [-12.4, -8.0, -4.9], "optB88-vdW": [-11.7, -7.5, -4.5], "RPBE": [-11.9, -7.6, -4.6], "range": [1.1, 0.8, 0.7], "range_without_RPBE": [1.1, 0.8, 0.7]}}, "from_the_gas": {"about": "Of an ideal gas that is trapped at every collision, and then either leaves or takes this step, on 15 sites a nm².", "collisions_per_site_and_s_at_10_Pa": [4000.0, 3700.0, 3400.0], "log10_chance_per_collision": {"rev-vdW-DF2": [-6.5, -7.0, -7.3], "r²SCAN+rVV10": [-4.3, -5.2, -5.8], "optB88-vdW": [-5.0, -5.7, -6.2], "RPBE": [-32.9, -28.7, -25.8], "range": [28.6, 23.5, 20.0], "range_without_RPBE": [2.2, 1.8, 1.5]}}}, "in_rev-vdW-DF2": {"apart": {"Ta(N(CH3)2)5*": "no bond to the slab", "Ta(N(CH3)2)4*": "Ta to 4 Al and 1 Ta; N to 1 Al (×2)", "N(CH3)2*": "N to 2 Al"}, "along_the_path": {"before": {"eV_against_the_top_on_the_structures_mesh": -0.13, "parting_Ta1–N42_Å": 2.43, "bonded": "Ta to 2 Al; N to 1 Al (×3)"}, "top": {"eV_against_the_top_on_the_structures_mesh": 0.0, "parting_Ta1–N42_Å": 3.03, "bonded": "Ta to 3 Al and 1 Ta; N to 1 Al (×3)"}, "after": {"eV_against_the_top_on_the_structures_mesh": -0.16, "parting_Ta1–N42_Å": 4.0, "bonded": "Ta to 3 Al; N to 1 Al (×3)"}}, "at_the_top": {"bonds_to_the_slab_Å": {"Ta1–Al(s)": [3.26, 3.39, 3.4], "Ta1–Ta(s)": [3.63], "N6–Al(s)": [2.03], "N15–Al(s)": [2.01], "N42–Al(s)": [1.95]}, "own_bonds_Å": {"Ta1–N6": 2.29, "C2–N6": 1.48, "N6–C7": 1.48, "Ta1–N15": 2.42, "C11–N15": 1.49, "N15–C16": 1.48, "Ta1–N24": 2.02, "C20–N24": 1.46, "N24–C25": 1.45, "Ta1–N33": 2.02, "C29–N33": 1.47, "N33–C34": 1.46, "C38–N42": 1.45, "N42–C43": 1.48}, "bader_charge_e": -1.43, "bader_charges_e": {"Ta1": 1.96, "C2": 0.28, "N6": -1.34, "C7": 0.29, "C11": 0.28, "N15": -1.33, "C16": 0.29, "C20": 0.33, "N24": -1.09, "C25": 0.35, "C29": 0.32, "N33": -1.09, "C34": 0.31, "C38": 0.31, "N42": -1.32, "C43": 0.3}, "work_function_eV": {"clean": 4.01, "with_it": 3.17}, "d_band_centre_of_the_bonded_atoms_when_clean_eV": 0.47, "moment_of_the_cell_μB": 0.91, "largest_move_of_a_slab_atom_Å": 0.27, "wavenumbers_cm-1": "63i 31 52 53 64 73 79 105 118 125 137 149 166 177 186 187 204 208 218 227 231 236 245 249 259 267 275 283 292 300 312 319 327 333 336 361 378 381 427 435 443 451 462 502 524 537 547 551 871 889 894 920 935 999 1003 1007 1020 1024 1049 1050 1057 1060 1066 1074 1085 1091 1099 1110 1112 1115 1118 1122 1126 1181 1183 1191 1206 1216 1352 1362 1370 1376 1378 1390 1392 1400 1401 1407 1410 1411 1415 1420 1424 1428 1430 1432 1434 1439 1445 1445 1449 1455 1457 1460 1463 1467 1475 1493 2565 2850 2857 2860 2862 2873 2878 2879 2892 2894 2896 2898 2904 2909 2921 2922 2929 2939 2950 2965 2977 2993 3002 3009 3039 3052 3053 3069 3122 3166", "structure_Å": "Ta1 0.00 0.00 2.44; C2 -3.21 0.30 2.64; H3 -3.16 0.53 3.72; H4 -3.14 1.25 2.09; H5 -4.22 -0.12 2.45; N6 -2.18 -0.67 2.22; C7 -2.58 -1.94 2.86; H8 -1.97 -2.75 2.49; H9 -2.50 -1.89 3.96; H10 -3.63 -2.18 2.60; C11 2.61 2.09 2.55; H12 1.86 2.77 2.13; H13 3.60 2.37 2.14; H14 2.66 2.25 3.64; N15 2.32 0.66 2.25; C16 3.34 -0.07 3.01; H17 4.36 0.28 2.74; H18 3.21 0.09 4.10; H19 3.31 -1.15 2.82; C20 -0.94 -0.27 5.36; H21 -1.47 -1.17 5.72; H22 -1.67 0.44 4.97; H23 -0.45 0.19 6.25; N24 0.06 -0.63 4.35; C25 1.02 -1.51 4.99; H26 1.43 -1.03 5.90; H27 0.57 -2.47 5.31; H28 1.86 -1.73 4.33; C29 0.21 2.33 4.43; H30 0.72 3.29 4.22; H31 0.95 1.63 4.83; H32 -0.56 2.53 5.19; N33 -0.41 1.82 3.20; C34 -1.39 2.83 2.80; H35 -1.89 2.55 1.87; H36 -0.89 3.81 2.65; H37 -2.16 2.97 3.58; C38 1.90 -3.21 2.33; H39 2.53 -2.48 1.81; H40 2.22 -4.23 1.97; H41 2.18 -3.25 3.40; N42 0.49 -2.98 2.11; C43 -0.19 -4.09 2.80; H44 0.38 -5.03 2.66; H45 -1.19 -4.30 2.39; H46 -0.28 -3.91 3.89; Ta(s) 0.19 -0.25 -1.18; Al(s) 0.40 2.27 -0.06; Al(s) 2.54 0.52 0.25; Al(s) -2.17 -0.99 0.22; Al(s) 0.03 -2.76 0.23"}}, "notes": ["Ta(N(CH3)2)5* is taken as it lands from the gas, with no full bond from its Ta to the slab. A form with one may be much lower, and may be the one in which it lands on another face.", "Whatever has over nine atoms other than H is in a wider cell than the rest. Each energy is taken against its own cell's clean slab.", "In RPBE the reactant lies above the free molecule at this structure, so that method's rates here mean little."], "run_times": ["a search for a fragment's poses with the learned potential PET-MAD (158 atoms): 2,022 s on 16 vCPUs (AMD EPYC).", "a search for a step's saddles with the learned potential PET-MAD (158 atoms): 2,872 s on 16 vCPUs (AMD EPYC).", "rev-vdW-DF2 search for a saddle and its ends in our DFT code, with the learned potential PET-MAD choosing the steps (158 atoms): 9,933 s on 16 vCPUs (Intel Xeon).", "rev-vdW-DF2 relaxation of a slab in our DFT code (112 atoms): 74 s on 16 vCPUs (AMD EPYC).", "rev-vdW-DF2 single point on a slab in our DFT code, with a search for lower electronic states, 2 runs (112 atoms): 42 to 542 s each on 16 vCPUs (AMD EPYC, Intel Xeon).", "r²SCAN+rVV10 single point on a slab in our DFT code, with a search for lower electronic states (112 atoms): 738 s on 16 vCPUs (Intel Xeon).", "optB88-vdW single point on a slab in our DFT code, with a search for lower electronic states (112 atoms): 254 s on 16 vCPUs (Intel Xeon).", "RPBE single point on a slab in our DFT code, with a search for lower electronic states (112 atoms): 93 s on 16 vCPUs (Intel Xeon).", "searches for saddles and their ends with a learned potential, and not DFT (158 atoms): 32 s on one shared H100.", "rev-vdW-DF2 single point on a slab in our DFT code, with a search for lower electronic states (158 atoms): 268 s on 32 vCPUs (AMD EPYC).", "r²SCAN+rVV10 single point on a slab in our DFT code, with a search for lower electronic states (158 atoms): 333 s on 32 vCPUs (AMD EPYC).", "optB88-vdW single point on a slab in our DFT code, with a search for lower electronic states (158 atoms): 360 s on 32 vCPUs (AMD EPYC).", "RPBE single point on a slab in our DFT code, with a search for lower electronic states (158 atoms): 220 s on 32 vCPUs (Intel Xeon).", "rev-vdW-DF2 force constants of an adsorbate by finite differences in our DFT code, 8 runs (158 atoms): 1,497 to 7,834 s each on 16 vCPUs (AMD EPYC, Intel Xeon)."]}